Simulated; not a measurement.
{"formula": "Mg6NiFeO8", "space_group": "Pmmm", "property": "a calculation that gave no result", "of": {"calculation": "magnetocrystalline anisotropy", "settings": {"functional": "r2SCAN", "self-consistent": false}}, "method": {"name": "magnetocrystalline anisotropy, for the crystal as relaxed in r²SCAN+U (U = 2.4 eV on Ni and 2.5 eV on Fe)", "program": "dft"}, "notes": ["The remaining notes are on the crystal's structure and ground state.", "In our tests on oxides, the gap in r²SCAN with a U missed measured ones by 0.5 eV on average, and was about as often too wide as too narrow.", "r²SCAN+U can choose the wrong magnetic order, or give one to a crystal that really has none.", "With a U, an order of the d orbitals can distort a crystal far more than it really does."], "caution": "The crystal's structure or ground state is in some doubt; see the notes after the results.", "structure": {"cell": {"a": 4.19, "b": 4.235, "c": 8.469}, "sites": [["Mg", "1a", 0, 0, 0], ["Mg", "1c", 0, 0, 0.5], ["Mg", "2r", 0, 0.5, 0.2456], ["Mg", "2s", 0.5, 0, 0.2488], ["Ni", "1f", 0.5, 0.5, 0], ["Fe", "1h", 0.5, 0.5, 0.5], ["O", "1b", 0.5, 0, 0], ["O", "1d", 0.5, 0, 0.5], ["O", "1e", 0, 0.5, 0], ["O", "1g", 0, 0.5, 0.5], ["O", "2q", 0, 0, 0.2504], ["O", "2t", 0.5, 0.5, 0.2443]], "relaxed_in": "r²SCAN+U (U = 2.4 eV on Ni and 2.5 eV on Fe)", "starting_structure": "a calculated one from the Alexandria database"}, "ground_state": {"method": "r²SCAN+U", "program": "dft", "energy_above_hull_meV_per_atom": 18, "magnetic_order": "antiferromagnetic"}, "notes_on_the_results": {"notes": ["The anisotropy is not settled, since the spins' response to spin–orbit coupling comes out unstable. An unstable response may be the method's fault, or the calculated collinear order may be no minimum.", "The remaining notes are on the crystal's structure and ground state.", "The crystal's structure is within 0.1 Å of space group P4/mmm.", "The crystal's relaxation began in space group P4/mmm with 16 atoms in the primitive cell, and didn't keep that symmetry.", "The lowest calculated mixture of competing phases rests on the fitted energy of Ni, with which that metal's compounds are usually off by 0.1 eV for each of its atoms, and seldom by over 0.3. Alloys and other metal-rich compounds of Ni are left out in r²SCAN+U, and one of them might lower the mixture."]}, "run_times": {"this_calculation": ["r²SCAN single point with force-theorem magnetic anisotropy, stopped by an error, 3 runs (32 atoms, 32 k-points, spin-polarised): 46 to 82 s each on 16 vCPUs (AMD EPYC), summing to 3.2 min."]}}